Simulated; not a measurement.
{"material": "amorphous Al₇₇Ge₁₃B₁₀ oxide", "nominal_atomic_percent": {"Al": 30.02, "B": 3.9, "Ge": 5.07, "O": 61.01}, "how_its_cells_were_made": "The learned potential PET-MAD-S 1.6 cooled 6 melts of about 100 atoms (starting temperature 3100 to 3500 K) at 84 to 98 K/ps, with its pressure corrected to DFT's, to 45% of their starting temperature, and then to 300 K in a few ps. VASP, in r²SCAN+rVV10 without spin, then relaxed each glass's atoms and volume at 0 K. Springs kept the hot anions from pairing. So fast a quench leaves more disorder than a real glass has, and the composition may really crystallise or unmix.", "cell": "Number 5 of 6. One cell's values scatter about the glass's.", "atoms_in_the_cell": {"Al": 30, "B": 4, "Ge": 5, "O": 61}, "structure": {"method": "A learned potential's quench, last relaxed in r²SCAN+rVV10 by our DFT code.", "cubic_cell_side_angstrom": 10.318, "positions_angstrom": {"Al": [[1.23, 5.06, 1.76], [3.77, 2.64, 8.09], [4.95, 5.51, 8.73], [6.58, 0.31, 0.58], [5.51, 9.51, 2.71], [1.36, 7.07, 5.89], [8.76, 6.5, 6.36], [6.51, 3.37, 1.57], [4.25, 0.28, 6.04], [0.5, 8.73, 7.78], [10.04, 6.17, 9.58], [8.89, 9.99, 2.55], [6.3, 2.56, 7.33], [0.13, 0.82, 0.14], [5.63, 7.97, 10.24], [3.73, 1.73, 1.09], [0.76, 1.45, 6.4], [8.85, 8.58, 9.88], [8.24, 1.53, 5.13], [7.44, 4.05, 4.76], [3.06, 7.46, 3.21], [0.12, 4.36, 4.63], [1.23, 9.55, 4.56], [4.85, 5.72, 5.53], [3.97, 4.75, 1.47], [2.37, 4.03, 9.85], [7.3, 5.9, 0.74], [3.9, 8.19, 7.62], [8.42, 2.78, 10.07], [9.23, 2.79, 2.78]], "B": [[1.81, 0.68, 2.27], [2.25, 0.33, 8.12], [3.61, 0.13, 3.72], [8.37, 4.52, 7.69]], "Ge": [[8.49, 0.64, 7.85], [2.42, 4.06, 6.15], [6.7, 8.8, 5.66], [6.0, 6.68, 3.15], [9.32, 6.96, 3.13]], "O": [[0.24, 6.53, 2.03], [5.25, 3.8, 8.13], [1.35, 5.35, 5.56], [2.8, 0.1, 4.93], [8.61, 6.87, 0.07], [6.39, 8.33, 3.98], [9.04, 9.35, 8.21], [2.55, 4.04, 7.89], [6.99, 1.98, 0.45], [4.58, 6.38, 7.16], [0.63, 10.01, 6.14], [1.23, 2.92, 5.47], [7.79, 4.26, 0.57], [0.2, 7.78, 9.25], [3.78, 5.13, 10.0], [7.89, 4.87, 6.45], [1.72, 0.95, 0.94], [7.15, 10.1, 2.19], [4.26, 8.05, 9.27], [1.22, 10.12, 8.85], [7.64, 10.26, 5.75], [6.85, 1.07, 8.14], [2.05, 1.62, 7.58], [7.73, 6.52, 2.46], [4.79, 3.09, 1.62], [9.33, 8.62, 3.59], [2.81, 6.02, 2.21], [6.87, 2.6, 5.65], [6.19, 6.33, 9.72], [9.48, 9.78, 0.81], [9.31, 5.47, 8.07], [5.7, 5.33, 1.88], [3.31, 2.38, 9.73], [2.42, 3.76, 1.33], [4.66, 1.78, 6.84], [3.03, 1.15, 2.78], [7.01, 9.12, 10.02], [5.08, 9.03, 6.38], [3.92, 4.24, 5.38], [4.89, 0.3, 1.09], [9.4, 1.5, 9.17], [4.96, 0.37, 4.14], [8.99, 1.14, 3.56], [2.2, 7.81, 7.18], [9.62, 2.27, 1.1], [9.33, 1.6, 6.6], [7.49, 3.39, 3.02], [0.28, 4.04, 2.92], [0.91, 0.0, 3.01], [9.35, 5.93, 4.62], [9.09, 3.28, 4.76], [0.83, 4.96, 10.2], [4.37, 6.76, 4.17], [10.14, 7.54, 6.52], [7.92, 3.45, 8.36], [7.35, 7.47, 6.49], [6.34, 5.45, 4.57], [5.5, 7.88, 1.74], [3.34, 10.02, 7.64], [3.63, 9.14, 2.99], [1.71, 7.84, 4.35]]}}, "density": {"method": "The volume that VASP's r²SCAN+rVV10 gave after the learned potential's quench.", "known_error": "It was 4% from the measured density (root mean square) in 45 oxide glasses and dense films.", "g_per_cm3": 3.31}, "thermal_conductivity": {"method": "Calculated by the harmonic theory of Allen and Feldman, in r²SCAN+rVV10 without spin, by our plane-wave PAW DFT code. That relaxed the cell's atoms again at its volume, to 0.003 eV/Å, and found its force constants by perturbation theory, at 500 eV and Γ. They were interpolated to 4×4×4 wavevectors, with the long-ranged forces of the Born charges. A mode's diffusivity sums its couplings to the others by the heat flux, and we gave that sum's delta function a Gaussian's standard deviation of 1.5 meV, which is four spacings of the lower half of the modes. The modes have Bose–Einstein statistics, and the structure is frozen at every temperature. Anharmonicity, the long free paths of sound waves, any electrons' heat and a film's interfaces are left out.", "known_error": "It usually reads low, and it failed its check on films. For about 55 bulk oxide glasses at room temperature, it gave a median 0.8 of the measured value, and 0.65 to 1.1 for eight in ten. About a quarter of those were measured as diffusivities, which we multiplied by our own heat capacities. For 19 oxide and nitride films the median was 0.8 too, but that range was 0.5 to 1.6, and it predicted the changes between one laboratory's films no better than assuming none. In–Zn and In–Ga–Zn oxides read 0.45 to 0.75, and no oxide of Hf or Zr could be checked. Other temperatures are nearly unchecked, and the cold values can be much lower still, as Si₃N₄'s was at 100 K.", "at_300_k_w_per_m_k": 1.21, "along_x_y_and_z_at_300_k_w_per_m_k": [1.16, 1.27, 1.2], "by_temperature_w_per_m_k": {"100 K": 0.477, "150 K": 0.744, "200 K": 0.948, "250 K": 1.1, "300 K": 1.21, "400 K": 1.36, "500 K": 1.44, "600 K": 1.49}}, "dielectric_response": {"method": "Perturbation theory in r²SCAN+rVV10 by our DFT code, on a shifted 2×2×2 mesh, with the ions' part from the harmonic modes at Γ. One soft mode can dominate that part in a cell.", "known_error": "These weren't themselves checked against measurements. In 356 oxide cells both constants were a median 2% above those of a method in VASP, whose static constant erred by about 25% against measured oxides. That one was 1.6 to 1.8 times too high for five of nine films with much La or Zr, and only 0.4 to 0.6 of the four highest measured constants, those of Nb₂O₅, SrTa₂O₆, LaLuO₃ and a bismuth borate.", "electronic_dielectric_constant": 2.81, "static_dielectric_constant": 8.4, "mean_born_charges_e": {"Al": 2.81, "B": 2.12, "Ge": 3.37, "O": -1.8}}, "run_times": ["r²SCAN+rVV10 relaxation, perturbation theory with a field and Allen–Feldman sums in our DFT code (100 atoms): 437 s on 16 vCPUs (AMD EPYC)."]}